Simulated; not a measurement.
{"material": "Hf0.5Zr0.5O2 with Y on 6.25% of the cation sites, Sc on 6.25% of the cation sites and compensating vacancies on 3.12% of the O sites, stress-free", "series": ["Hf0.5Zr0.5O2 with 2 X on cation sites, 2 Sc on cation sites and 2 anion vacancies, in a cell of 32 formula units, stress-free: the element X changes", "Hf0.5Zr0.5O2 with 2 Y on cation sites, 2 X on cation sites and 2 anion vacancies, in a cell of 32 formula units, stress-free: the element X changes", "Hf0.5Zr0.5O2 with n Y on cation sites, n Sc on cation sites and n anion vacancies, in a cell of 32 formula units, stress-free: the number n changes", "Fluorite oxides with 2 Y on cation sites, 2 Sc on cation sites and 2 anion vacancies, in a cell of 32 formula units, stress-free: the host changes"], "method": "Plane-wave PAW DFT in our DFT code, with static nuclei, in a neutral periodic cell of 32 formula units, Hf14Zr14Y2Sc2O62. Structures were searched with the learned potential PET-MAD, which also proposed the steps, and relaxed on r²SCAN+rVV10's forces at the k-point (¼, ¼, ¼). Values in r²SCAN, PBEsol and LDA are each relaxed again in that functional, on its own lattice, and HSE06's are single points on the r²SCAN+rVV10 structures. Energies, gaps and charges are taken on four k-points that include Γ, after a search for lower electronic states, which also tries spin in the main method, and in the others if the gap is narrow. A gap is between the last filled and the first empty level there, a defect's included. The smooth cutoff is centred at 570 eV, or 510 eV in HSE06. The cell's edges are free and its angles held, but for the monoclinic phase's own. The polar phase's long axis is a, its polar and spacer layers alternate along b, and its polar axis is c. Space groups are those of the pure oxides. Each phase was tested for a plateau by relaxing its atoms further, towards 0.001 eV/Å, and then its cell if they moved, and any fall of over 0.5 meV per formula unit was kept. The cations are in one fixed quasi-random arrangement. Coordinations are Hoppe's effective ones, with their weighted bond lengths. PET-MAD tried each compensating vacancy or guest anion on each site in turn, separately in each stress-free phase. With several such vacancies that reaches only a few of their arrangements, so a phase's lowest one may lie several to tens of meV per formula unit under the one that is given. The search for the tetragonal phase leans against forms in which Hf and Zr lose their eighth bond, and of two searches for a sevenfold phase, one that keeps it whole is preferred to one that half collapses. Two cells' levels are lined up by the mean electrostatic potential at their O atoms. There is no vibrational, surface or interface energy.", "known_errors": ["The checks against measurements give mean differences, for r²SCAN+rVV10 unless another method is named. Our marks were set beforehand. A value's is in brackets, and changes between compositions or stresses have to be within 50% of their size, with 80% going the right way.", "The polar phase's lattice constants, against measured ones of HfO2 with Ce, Y or Zr and of ZrO2: 0.6% off on 16 values (mark 1%). This met our marks.", "The HSE06 gap, against a film of Hf0.5Zr0.5O2: 6% too high on 1 value (mark 10%). This met our marks.", "The tetragonal phase's energy over the monoclinic's at 0 K, against the heats of that change in hot HfO2 and ZrO2: 28% too high on 2 values (mark 30%); the change is 98% off. This missed our marks.", "Whether the dopants with which one lab found a high remanent polarisation (Y, La, Sr, Ba, Nd, Sm and Er) favour polar over monoclinic HfO2, at 6.25%, more than those with a low one (Al, Ga, In, Mg, Co and Ni): 42 of 42 pairs go the right way. This met our marks. The order within either group wasn't tested.", "Which way HfO2's phases move with more Y, Sr, Ba, Mg or Ce, against experiment: 5 of 6 go the right way. This met our marks. The wrong one is Mg's.", "Other dopants weren't checked, nor the effects of vacancies or strain.", "VASP's r²SCAN+rVV10 differs by 6% on 23 energies (of 36 meV per formula unit on average).", "In undoped crystals, on 33 energies (of 47 meV per formula unit on average), the differences from the RPA are 6% for r²SCAN+rVV10, 33% for r²SCAN, 13% for PBEsol, 35% for LDA and 50% for HSE06.", "A doped cell's stress-free phases are searched twice, the second time harder. So a lower form may remain.", "Another quasi-random arrangement of the dopants changed 84 energies between phases by 24% on average, and 28 meV per formula unit at most."], "doubts": ["Some of these results are doubtful; see the notes after them."], "energy_over_the_polar_phase_meV_per_formula_unit": {"monoclinic (P2₁/c)": {"r²SCAN+rVV10": -17.8, "r²SCAN": -36.8, "PBEsol": -35.0, "HSE06": -49.8, "methods_agree_on_the_sign": "yes among these, but the polar phase isn't kept in LDA"}, "antipolar orthorhombic (Pbca)": {"r²SCAN+rVV10": -0.7, "r²SCAN": 0.7, "PBEsol": 1.6, "HSE06": 2.2, "methods_agree_on_the_sign": "too close to tell among these, but the polar phase isn't kept in LDA"}, "tetragonal (P4₂/nmc)": {"r²SCAN+rVV10": -3.7, "r²SCAN": 1.6, "PBEsol": -3.8, "HSE06": 0.8, "methods_agree_on_the_sign": "too close to tell among these, but the polar phase isn't kept in LDA"}}, "lowest_of_these": {"r²SCAN+rVV10": "monoclinic", "r²SCAN": "monoclinic", "PBEsol": "monoclinic", "HSE06": "monoclinic"}, "r²SCAN+rVV10_over_the_polar_phase_in_two_other_quasi_random_arrangements_searched_once_meV_per_formula_unit": [{"monoclinic": -36.3, "antipolar": -22.0, "tetragonal": -26.9}, {"monoclinic": -34.8, "antipolar": -4.4, "tetragonal": -12.4}], "changes": {"from": "Hf0.5Zr0.5O2, stress-free", "the monoclinic (P2₁/c) phase's energy over the polar phase's, in meV per formula unit": {"r²SCAN+rVV10": 21.1, "r²SCAN": 18.9, "PBEsol": 21.4, "HSE06": 15.8, "methods_agree_on_the_sign": "yes among these, but the polar phase isn't kept in LDA"}, "the antipolar orthorhombic (Pbca) phase's energy over the polar phase's, in meV per formula unit": {"r²SCAN+rVV10": 16.1, "r²SCAN": 13.7, "PBEsol": 15.6, "HSE06": 12.7, "methods_agree_on_the_sign": "yes among these, but the polar phase isn't kept in LDA"}, "the tetragonal (P4₂/nmc) phase's energy over the polar phase's, in meV per formula unit": {"r²SCAN+rVV10": -57.6, "r²SCAN": -54.8, "PBEsol": -54.3, "HSE06": -53.4, "methods_agree_on_the_sign": "yes among these, but the polar phase isn't kept in LDA"}, "the polar phase's gap, in eV": {"r²SCAN+rVV10": -0.28, "r²SCAN": -0.32, "PBEsol": -0.2, "HSE06": -0.26, "methods_agree_on_the_sign": "yes among these, but the polar phase isn't kept in LDA"}, "the polar phase's last filled and first empty levels, in eV": {"HSE06": [0.02, -0.24]}}, "phases": {"polar orthorhombic (Pca2₁)": {"search": "PET-MAD relaxed 171 starts, of which 171 kept this phase, and r²SCAN+rVV10 refined 18.", "r²SCAN+rVV10": {"a_b_c_A": [5.204, 5.078, 5.099], "volume_per_cation_site_A3": 33.69, "by_element": {"Y": {"coordination": 7.1, "bond_A": 2.294, "bader_charge_e": 2.26}, "Hf": {"coordination": 6.6, "bond_A": 2.127, "bader_charge_e": 2.73}, "Zr": {"coordination": 6.5, "bond_A": 2.146, "bader_charge_e": 2.69}, "Sc": {"coordination": 6.0, "bond_A": 2.127, "bader_charge_e": 2.11}, "O": {"coordination": 3.4, "bond_A": 2.143, "bader_charge_e": -1.36}}, "mean_anion_shifts_from_fluorite_A": {"tetragonal_along_a": 0.271, "polar_along_c": 0.166, "antipolar_along_c": 0.157}, "rms_shift_from_the_pure_phase_A": 0.28}, "r²SCAN": {"a_b_c_A": [5.231, 5.085, 5.112]}, "PBEsol": {"a_b_c_A": [5.195, 5.071, 5.091]}, "gap_eV": {"r²SCAN+rVV10": 4.3, "r²SCAN": 4.26, "PBEsol": 3.83, "HSE06": 5.46}, "lowest_sites_found": [{"what": "anion vacancy", "bonded_sites": ["Hf", "Sc", "Zr"], "nearest_dopant_A": 2.0, "nearest_vacancy_A": 5.8}, {"what": "anion vacancy", "bonded_sites": ["Sc", "Zr", "Zr"], "nearest_dopant_A": 2.2, "nearest_vacancy_A": 5.8}]}, "monoclinic (P2₁/c)": {"search": "PET-MAD relaxed 171 starts, of which 171 kept this phase, and r²SCAN+rVV10 refined 18.", "r²SCAN+rVV10": {"a_b_c_A": [5.32, 5.163, 5.187], "angles_deg": [90.0, 90.0, 99.5], "volume_per_cation_site_A3": 35.14, "by_element": {"Y": {"coordination": 6.8, "bond_A": 2.259, "bader_charge_e": 2.24}, "Hf": {"coordination": 6.5, "bond_A": 2.116, "bader_charge_e": 2.71}, "Zr": {"coordination": 6.5, "bond_A": 2.135, "bader_charge_e": 2.67}, "Sc": {"coordination": 6.0, "bond_A": 2.133, "bader_charge_e": 2.12}, "O": {"coordination": 3.4, "bond_A": 2.133, "bader_charge_e": -1.36}}}, "r²SCAN": {"a_b_c_A": [5.337, 5.179, 5.195], "angles_deg": [90.0, 90.0, 99.5]}, "PBEsol": {"a_b_c_A": [5.312, 5.158, 5.183], "angles_deg": [90.0, 90.0, 99.7]}, "LDA": {"a_b_c_A": [5.264, 5.116, 5.146], "angles_deg": [90.0, 90.0, 99.7]}, "gap_eV": {"r²SCAN+rVV10": 4.06, "r²SCAN": 4.13, "PBEsol": 3.66, "LDA": 3.6, "HSE06": 5.21}, "last_filled_and_first_empty_levels'_shifts_from_the_polar_phase_eV": {"HSE06": [-0.03, -0.28]}, "lowest_sites_found": [{"what": "anion vacancy", "bonded_sites": ["Hf", "Sc", "Zr"], "nearest_dopant_A": 2.0, "nearest_vacancy_A": 5.6}, {"what": "anion vacancy", "bonded_sites": ["Hf", "Hf", "Zr"], "nearest_dopant_A": 3.6, "nearest_vacancy_A": 5.6}]}, "antipolar orthorhombic (Pbca)": {"search": "PET-MAD relaxed 171 starts, of which 171 kept this phase, and r²SCAN+rVV10 refined 18.", "r²SCAN+rVV10": {"a_b_c_A": [5.224, 5.053, 5.095], "volume_per_cation_site_A3": 33.63, "by_element": {"Y": {"coordination": 6.7, "bond_A": 2.281, "bader_charge_e": 2.25}, "Hf": {"coordination": 6.6, "bond_A": 2.126, "bader_charge_e": 2.72}, "Zr": {"coordination": 6.7, "bond_A": 2.142, "bader_charge_e": 2.68}, "Sc": {"coordination": 6.3, "bond_A": 2.139, "bader_charge_e": 2.12}, "O": {"coordination": 3.4, "bond_A": 2.139, "bader_charge_e": -1.36}}}, "r²SCAN": {"a_b_c_A": [5.236, 5.067, 5.109]}, "PBEsol": {"a_b_c_A": [5.217, 5.047, 5.087]}, "LDA": {"a_b_c_A": [5.174, 5.008, 5.045]}, "gap_eV": {"r²SCAN+rVV10": 4.17, "r²SCAN": 4.21, "PBEsol": 3.71, "LDA": 3.68, "HSE06": 5.31}, "last_filled_and_first_empty_levels'_shifts_from_the_polar_phase_eV": {"HSE06": [-0.08, -0.23]}, "lowest_sites_found": [{"what": "anion vacancy", "bonded_sites": ["Hf", "Hf", "Sc"], "nearest_dopant_A": 2.2, "nearest_vacancy_A": 3.0}, {"what": "anion vacancy", "bonded_sites": ["Hf", "Sc", "Zr"], "nearest_dopant_A": 2.0, "nearest_vacancy_A": 3.0}]}, "tetragonal (P4₂/nmc)": {"search": "PET-MAD relaxed 171 starts, of which 171 kept this phase, and r²SCAN+rVV10 refined 18.", "r²SCAN+rVV10": {"a_b_c_A": [5.086, 5.144, 5.085], "volume_per_cation_site_A3": 33.25, "by_element": {"Y": {"coordination": 7.8, "bond_A": 2.313, "bader_charge_e": 2.26}, "Hf": {"coordination": 6.7, "bond_A": 2.135, "bader_charge_e": 2.73}, "Zr": {"coordination": 6.8, "bond_A": 2.161, "bader_charge_e": 2.69}, "Sc": {"coordination": 6.5, "bond_A": 2.145, "bader_charge_e": 2.13}, "O": {"coordination": 3.5, "bond_A": 2.156, "bader_charge_e": -1.36}}, "rms_shift_from_the_pure_phase_A": 0.21, "share_of_Hf_and_Zr_with_eight_bonds_of_those_that_vacancies_allow": 0.81}, "r²SCAN": {"a_b_c_A": [5.098, 5.164, 5.098]}, "PBEsol": {"a_b_c_A": [5.078, 5.131, 5.078]}, "LDA": {"a_b_c_A": [5.036, 5.076, 5.035]}, "gap_eV": {"r²SCAN+rVV10": 4.52, "r²SCAN": 4.53, "PBEsol": 4.01, "LDA": 3.99, "HSE06": 5.68}, "last_filled_and_first_empty_levels'_shifts_from_the_polar_phase_eV": {"HSE06": [-0.05, 0.17]}, "lowest_sites_found": [{"what": "anion vacancy", "bonded_sites": ["Hf", "Hf", "Hf", "Sc"], "nearest_dopant_A": 2.4, "nearest_vacancy_A": 6.3}, {"what": "anion vacancy", "bonded_sites": ["Hf", "Hf", "Hf", "Hf"], "nearest_dopant_A": 4.3, "nearest_vacancy_A": 6.3}]}, "non-polar orthorhombic (Pbcn)": {"search": "PET-MAD relaxed 379 starts, of which 111 kept this phase, and r²SCAN+rVV10 refined 18.", "not_found": "In r²SCAN+rVV10 it relaxed to a structure nearer to the tetragonal phase. It ended 0.29 Å rms from the pure tetragonal phase, with 2 atoms over 0.7 Å from its sites, and 16% of the way to the antipolar phase. That end lies at +8.5 meV per formula unit from the polar phase."}}, "r²SCAN+rVV10_structure_of_the_polar_phase": {"cell_A": [[10.409, 0.0, 0.0], [0.0, 10.156, 0.0], [0.0, 0.0, 10.198]], "fractional_positions": {"Y": "0.0149 0.9991 0.0033; 0.4991 0.5030 0.4974", "Hf": "0.0128 0.0099 0.4942; 0.9842 0.2413 0.7443; 0.0093 0.5064 0.5020; 0.9865 0.7364 0.2458; 0.2620 0.2458 0.4925; 0.2593 0.7471 0.4996; 0.5145 0.2519 0.2683; 0.4880 0.2436 0.7547; 0.5120 0.5172 0.9896; 0.4868 0.7416 0.2424; 0.7331 0.0034 0.7534; 0.7698 0.2470 0.9985; 0.7626 0.2390 0.5022; 0.7647 0.7418 0.9885", "Zr": "0.9936 0.2499 0.2524; 0.0138 0.5000 0.9988; 0.9834 0.7447 0.7444; 0.2539 0.9997 0.2543; 0.2365 0.0099 0.7417; 0.2522 0.2401 0.9934; 0.2379 0.5145 0.7471; 0.2416 0.7380 0.0141; 0.5196 0.0254 0.0248; 0.5074 0.9994 0.5075; 0.7505 0.9991 0.2579; 0.7303 0.5114 0.2400; 0.7334 0.5082 0.7459; 0.7605 0.7393 0.4959", "Sc": "0.2355 0.5091 0.2706; 0.4903 0.7368 0.7343", "O": "0.1583 0.1173 0.1242; 0.1189 0.1392 0.3700; 0.1328 0.1469 0.6174; 0.1204 0.1482 0.8682; 0.1195 0.3686 0.1508; 0.1586 0.4002 0.4215; 0.0710 0.4090 0.6737; 0.1817 0.4097 0.9138; 0.1280 0.6199 0.1317; 0.1086 0.6418 0.3801; 0.1335 0.6460 0.6259; 0.1055 0.6394 0.8793; 0.1116 0.8660 0.1594; 0.1724 0.9063 0.4144; 0.0723 0.9056 0.6594; 0.1887 0.8892 0.8960; 0.4003 0.1642 0.1289; 0.3710 0.1170 0.3785; 0.3854 0.1227 0.6272; 0.3677 0.0968 0.8827; 0.3865 0.3669 0.3615; 0.3294 0.3611 0.6471; 0.4182 0.3567 0.9138; 0.3811 0.6081 0.1252; 0.3574 0.6315 0.3707; 0.3748 0.6197 0.6253; 0.3640 0.6408 0.8776; 0.3621 0.8788 0.1110; 0.4129 0.8663 0.3861; 0.3353 0.8664 0.6454; 0.6519 0.1428 0.1358; 0.6172 0.1325 0.3886; 0.6375 0.1417 0.6360; 0.6126 0.1524 0.8881; 0.5668 0.4084 0.1559; 0.6590 0.3791 0.3925; 0.5765 0.3981 0.6755; 0.6799 0.4106 0.9235; 0.6321 0.6485 0.1159; 0.6141 0.6449 0.3632; 0.6341 0.6399 0.6184; 0.6144 0.6456 0.8675; 0.5858 0.9100 0.1823; 0.6738 0.9019 0.4269; 0.5716 0.9067 0.6749; 0.6531 0.9033 0.9241; 0.8954 0.1222 0.1340; 0.8671 0.1128 0.3814; 0.8851 0.1060 0.6254; 0.8575 0.1130 0.8731; 0.8407 0.3643 0.1591; 0.9179 0.3490 0.4182; 0.8243 0.3471 0.6650; 0.9326 0.3402 0.9160; 0.8818 0.6152 0.1198; 0.8615 0.6052 0.3715; 0.8833 0.6107 0.6228; 0.8631 0.6031 0.8733; 0.8404 0.8569 0.1504; 0.9208 0.8548 0.4010; 0.8195 0.8477 0.6621; 0.9104 0.8462 0.9000"}}, "notes_on_the_results": {"doubts": ["The cell that is listed as the polar phase is strongly distorted, and lies 42% of the way to the tetragonal phase. The other energies count from it.", "In LDA, the polar phase relaxed to a structure nearer to the tetragonal phase. It ended 0.20 Å rms from the pure tetragonal phase, with 0 atoms over 0.7 Å from its sites, and 18% of the way to the monoclinic phase."]}, "run_times": ["one phase's search with PET-MAD, and its r²SCAN+rVV10 relaxations in our DFT code, 20 runs (94 atoms): 606 to 12,135 s each on 8 vCPUs (AMD EPYC, Intel Xeon).", "tighter r²SCAN+rVV10 relaxations of the phases in our DFT code, 12 runs (94 atoms): 54 to 240 s each on 8 vCPUs (Intel Xeon).", "r²SCAN+rVV10 single points in our DFT code, with a search for lower electronic states and Bader charges (94 atoms): 1,331 s on 8 vCPUs (AMD EPYC).", "the phases, bands and saddle relaxed again in r²SCAN, in our DFT code, with steps from PET-MAD (94 atoms): 1,850 s on 8 vCPUs (AMD EPYC).", "tighter r²SCAN relaxations of the phases in our DFT code (94 atoms): 376 s on 8 vCPUs (AMD EPYC).", "r²SCAN single points in our DFT code, with a search for lower electronic states (94 atoms): 728 s on 8 vCPUs (AMD EPYC).", "the phases, bands and saddle relaxed again in PBEsol, in our DFT code, with steps from PET-MAD (94 atoms): 857 s on 8 vCPUs (Intel Xeon).", "tighter PBEsol relaxations of the phases in our DFT code (94 atoms): 184 s on 8 vCPUs (Intel Xeon).", "PBEsol single points in our DFT code, with a search for lower electronic states (94 atoms): 1,395 s on 8 vCPUs (Intel Xeon).", "the phases, bands and saddle relaxed again in LDA, in our DFT code, with steps from PET-MAD (94 atoms): 633 s on 8 vCPUs (Intel Xeon).", "tighter LDA relaxations of the phases in our DFT code (94 atoms): 197 s on 8 vCPUs (Intel Xeon).", "LDA single points in our DFT code, with a search for lower electronic states (94 atoms): 143 s on 8 vCPUs (Intel Xeon).", "HSE06 single points in our DFT code, with a search for lower electronic states, 2 runs (94 atoms): 14 to 67 s each on one H100.", "r²SCAN+rVV10 single points in our DFT code, with a search for lower electronic states, 2 runs (94 atoms): 199 to 301 s each on 8 vCPUs (Intel Xeon)."]}